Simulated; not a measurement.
{"formula": "CsK2InP2", "space_group": "Ibam", "property": "relaxed structure and formation energy", "method": {"name": "r²SCAN+rVV10", "program": "dft"}, "notes": ["A learned potential took the relaxation's first steps, and DFT finished it. No distortion of lower symmetry was looked for, except any that an order of spins or orbitals brings, so the crystal may be unstable against one.", "The hull is built from a list of measured and predicted phases of these elements, in the same method. Most of those were relaxed by a learned potential and then loosely by DFT, which in a few left the potential's cell as it was.", "The formation energy is relative to bcc Cs, bcc K, fcc In and black P (measured enthalpies usually start from red P or else from white P, which lies higher).", "Our list of phases has no other structure of this formula, so none was compared."], "caution": "Some of these results are doubtful; see the notes after them.", "values": {"formation_energy_eV_per_atom": -0.5, "energy_above_hull_meV_per_atom": 54, "cohesive_energy_eV_per_atom": 2.56, "band_gap_eV": 0.99, "gap_is_direct": true, "least_direct_gap_eV": 0.99, "density_g_per_cm3": 3.18, "volume_Å3_per_atom": 33.76, "magnetic_order": "none", "dimensions_of_bonding": 3, "is_polar": false, "nearest_neighbours_Å": {"In–P": 2.64, "K–P": 3.22, "Cs–Cs": 3.49}, "neighbours": {"Cs": "2 Cs at 3.49 Å, 4 P at 3.54 Å and 4 K at 4.08 Å", "K": "5 P (2 at 3.22 to 3.23 and 3 at 3.68 to 3.89 Å), 2 In at 3.44 Å, 2 Cs at 4.08 Å and 2 K at 4.09 Å", "In": "4 P at 2.64 Å [InP₄ tetrahedron, angles 97 to 119°]", "P": "2 In at 2.64 Å (83° apart), 4 K (1 at 3.22, 1 at 3.23 and 2 at 3.68 Å) and 2 Cs at 3.54 Å"}, "shortest_distances_of_other_pairs_Å": {"In–In": 3.49}, "lowest_mixture_of_other_formulas": [{"formula": "K3InP2", "space_group": "Ibam", "share_of_atoms": 0.5, "formation_energy_eV_per_atom": -0.53, "structure_is_from": "the Materials Project"}, {"formula": "Cs2KInP2", "space_group": "Ibam", "share_of_atoms": 0.5, "formation_energy_eV_per_atom": -0.579, "structure_is_from": "OQMD"}], "energy_above_that_mixture_meV_per_atom": 54}, "structure": {"cell": {"a": 8.453, "b": 13.748, "c": 6.973}, "sites": [["Cs", "4a", 0, 0, 0.25], ["K", "8j", 0.1828, 0.3156, 0], ["In", "4b", 0.5, 0, 0.25], ["P", "8j", 0.1719, 0.5981, 0]], "relaxed_in": "r²SCAN+rVV10", "before_relaxation": {"source": "a calculated one from the Open Quantum Materials Database", "space_group": "Ibam", "cell": {"a": 8.483, "b": 14.035, "c": 7.096}, "sites": [["Cs", "4a", 0, 0, 0.25], ["K", "8j", 0.1745, 0.3111, 0], ["In", "4b", 0.5, 0, 0.25], ["P", "8j", 0.1729, 0.597, 0]]}}, "notes_on_the_results": {"notes": ["Through its 4 P, In shares edges with 2 In. That count leaves out Cs and K.", "No moments survive from a start with parallel spins.", "The band gap is direct, at Γ.", "At its size, the gap in r²SCAN+rVV10 is typically 20 to 40% too narrow, by our tests, and can be under half the real one."], "on_the_method": {"known_error": "On compounds with a large volume per atom in our tests, it missed measured formation enthalpies by 0.06 eV per atom and volumes by 1.7% on average. Its competing phases and elements may have used any of our builds. Put on one zero, their energies agreed within 0.13 meV per atom in nine of ten, but about one magnetic run in fifty ended in another state."}}, "run_times": {"relaxation_and_ground_state": ["The learned potential PET-MAD, first guess at the structure, which DFT may not use (12 atoms): 16 s on 4 vCPUs (AMD EPYC).", "r²SCAN+rVV10 single point, 2 runs (12 atoms): 8 s (32 k-points, spin-polarised) and 8 s (120 k-points) on 4 vCPUs (AMD EPYC).", "r²SCAN+rVV10 relaxation (12 atoms, 48 k-points, 5 steps): 8 s on 16 vCPUs (Intel Xeon).", "r²SCAN+rVV10 single point with band energies (12 atoms, 72 k-points, bands at 76 k-points): 8 s on 16 vCPUs (AMD EPYC).", "r²SCAN+rVV10 single point with band energies (12 atoms, 72 k-points, bands at 4 k-points): 7 s on 4 vCPUs (AMD EPYC).", "Together these used 6.9 vCPU-minutes."]}}